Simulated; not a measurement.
{"formula": "Ni5Zn", "space_group": "Cmmm", "property": "magnetic ground state among collinear orders", "method": {"name": "r²SCAN", "program": "dft", "known_error": "On metals of V to Ni other than oxides and halides in our tests, it told rightly whether a magnet has a net moment or is an antiferromagnet in 82 of 96, made strong magnets' net moments 14% too large on average, and gave moments to 13 of 22 that have no magnetic order. Its competing phases and elements may have used any of our builds. Put on one zero, their energies agreed within 0.13 meV per atom in nine of ten, but about one magnetic run in fifty ended in another state."}, "notes": ["The moments are spins alone, and a site's is that within a sphere whose radius is about 0.4 of its atom's shortest bond.", "A label such as Ni1 counts that element's sites, in the structure's order.", "Moments that are too large can reverse the polarisation's sign, as they do in iron.", "In our tests r²SCAN made most magnetic metals' net moments too large, a few by over half. A weak moment can be several times too large, and even a large one may not be real."], "caution": "Some of these results are doubtful; see the notes after them.", "structure": {"cell": {"a": 3.515, "b": 10.533, "c": 3.514}, "sites": [["Ni", "2a", 0, 0, 0], ["Ni", "4i", 0, 0.3307, 0], ["Ni", "4j", 0, 0.1692, 0.5], ["Zn", "2c", 0.5, 0, 0.5]], "relaxed_in": "r²SCAN", "starting_structure": "a calculated one from the Alexandria database"}, "values": {"magnetic_order": "ferromagnetic", "kind_of_order_is_decided_in_this_method": true, "net_moment_μB_per_formula_unit": 2.76, "magnetisation_T": 0.49, "site_moments_μB": {"Ni1": 0.55, "Ni2": 0.62, "Ni3": 0.65, "Zn": -0.04}, "spin_polarisation_at_fermi_level_percent": -63, "list_of_orders": [{"order": "parallel spins", "energy_meV_per_magnetic_atom": 0}, {"order": "spins opposed in all of the Ni2–Ni3 pairs at 2.45 Å, all of the Ni2–Ni2 pairs at 2.45 Å and none of the Ni1–Ni1 pairs at 3.51 Å (0.3 to 0.6 μB on Ni)", "energy_meV_per_magnetic_atom": 30}, {"order": "spins opposed in all of the Ni2–Ni2 pairs at 2.45 Å and half of the Ni1–Ni1 pairs at 3.51 Å (0.5 μB on only 3/5 of the Ni)", "energy_meV_per_magnetic_atom": 44}]}, "ground_state": {"method": "r²SCAN", "program": "dft", "energy_above_hull_meV_per_atom": 17}, "notes_on_the_results": {"notes": ["By their coarse meshes of k-points, the list's energies can be several meV off.", "The polarisation is averaged over about 0.1 eV, and is negative since it favours the minority spin.", "This is the lowest state found from 27 collinear starts. The list's distances and energies, per Ni, are from rougher runs with fewer k-points, on the structure relaxed from parallel spins. With the two compared states relaxed and with the full k-points, the best other state lies 29 meV per Ni higher. The list leaves out further states, from +44 up."]}}